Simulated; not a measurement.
{"formula": "Cs2TlScBr6", "space_group": "R-3", "property": "band gap", "method": {"name": "HSE06, without phonons or spin–orbit coupling, but for the values that name the coupling", "program": "dft", "known_error": "In our tests on ten halides of Tl or Pb, HSE06 without spin–orbit coupling missed the measured gap by 0.3 eV on average, either way."}, "notes": ["The change that spin–orbit coupling makes to the gap is from HSE06 made self-consistent with it.", "In our tests on five halides of Tl or Pb, HSE06's gap with the coupling was 0.4 to 1.0 eV narrower than the measured one.", "Coordinates of k are in the reciprocal axes of the conventional cell."], "values": {"band_gap_eV": 4.0, "gap_type": "direct", "valence_top_at": "zone-boundary point k = (0.5, 0, 0.5)", "conduction_bottom_at": "zone-boundary point k = (0.5, 0, 0.5)", "least_direct_gap_eV": 4.0, "band_gap_with_spin_orbit_eV": 3.84, "gap_type_with_spin_orbit": "indirect, but nearly direct", "least_direct_gap_with_spin_orbit_eV": 3.86}, "structure": {"cell": {"a": 8.298, "c": 18.713}, "sites": [["Cs", "6c", 0, 0, 0.2479], ["Tl", "3a", 0, 0, 0], ["Sc", "3b", 0, 0, 0.5], ["Br", "18f", 0.04, 0.4585, 0.2476]], "relaxed_in": "r²SCAN+rVV10", "starting_structure": "a calculated one from the Open Quantum Materials Database"}, "ground_state": {"method": "r²SCAN+rVV10", "program": "dft", "energy_above_hull_meV_per_atom": 25, "band_gap_eV": 3.23, "band_gap_with_spin_orbit_eV": 3.13, "magnetic_order": "none"}, "notes_on_the_results": {"notes": ["The conduction bands are as low at the zone-boundary point k = (0, 0, 1.5), to within 0.01 eV."]}, "run_times": {"this_property": ["HSE06 single point with band energies, 2 runs (10 atoms, 16 k-points): 12 s (bands at 2 k-points) and 14 s (bands at 3 k-points) on 16 vCPUs (Intel Xeon).", "HSE06+SOC single point with band energies (10 atoms, 16 k-points, bands at 2 k-points): 2.3 min on 16 vCPUs (Intel Xeon).", "Together these used 44 vCPU-minutes."]}}